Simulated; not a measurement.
{"formula": "CaFeNiGe2", "space_group": "I-4m2", "property": "magnetic ground state among collinear orders", "method": {"name": "r²SCAN", "program": "dft", "known_error": "On metals of V to Ni other than oxides and halides in our tests, it told rightly whether a magnet has a net moment or is an antiferromagnet in 82 of 96, made strong magnets' net moments 14% too large on average, and gave moments to 13 of 22 that have no magnetic order. Its competing phases and elements may have used any of our builds. Put on one zero, their energies agreed within 0.13 meV per atom in nine of ten, but about one magnetic run in fifty ended in another state."}, "notes": ["The moments are spins alone, and a site's is that within a sphere whose radius is about 0.4 of its atom's shortest bond.", "r²SCAN puts the magnetic metals Cr, Fe and Co too low in energy beside many of their compounds, so one that has been made can seem unstable, most of all where that element is among its competing phases.", "Plain r²SCAN's moments in the antiferromagnetic metals that we tested were about right where the measured ones are large, but 1 to 2 μB too high where those are about 2 μB or less. Plain r²SCAN also gives moments, small or large, to many metals that have no magnetic order."], "caution": "Some of these results are doubtful; see the notes after them.", "structure": {"cell": {"a": 4.038, "c": 10.342}, "sites": [["Ca", "2a", 0, 0, 0], ["Fe", "2c", 0, 0.5, 0.25], ["Ni", "2d", 0, 0.5, 0.75], ["Ge", "4e", 0, 0, 0.373]], "relaxed_in": "r²SCAN", "starting_structure": "a calculated one from the Alexandria database"}, "values": {"magnetic_order": "antiferromagnetic", "kind_of_order_is_decided_in_this_method": true, "net_moment_μB_per_formula_unit": 0.0, "site_moments_μB": {"Fe": [2.65, -2.65], "Ge": [0.05, -0.05]}, "list_of_orders": [{"order": "the ground state's order (spins opposed in none of the Fe–Fe pairs at 4.05 Å and all at 5.89 Å)", "energy_meV_per_magnetic_atom": -40}, {"order": "spins opposed in all of the Fe–Fe pairs at 4.05 Å and half at 5.89 Å", "energy_meV_per_magnetic_atom": -25}, {"order": "parallel spins", "energy_meV_per_magnetic_atom": 0}, {"order": "spins opposed in half of the Fe–Fe pairs at 4.05 Å and half at 5.89 Å", "energy_meV_per_magnetic_atom": 6.0}]}, "ground_state": {"method": "r²SCAN", "program": "dft", "energy_above_hull_meV_per_atom": 46}, "notes_on_the_results": {"notes": ["By their coarse meshes of k-points, the list's energies can be several meV off.", "Spins are parallel out to 5.71 Å, and opposed in all of the Fe–Fe pairs at 5.91 Å and in none at 8.08 Å. The spins form alternating (001) layers, 5.2 Å apart.", "This is the lowest state found from five collinear starts. The list's distances and energies, per Fe, are from rougher runs with fewer k-points, on the structure relaxed from parallel spins. With the two compared states relaxed and with the full k-points, this state lies 36 meV per Fe below parallel spins. The list leaves out the state without moments, which lies at +400."]}}